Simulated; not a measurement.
{"material": "amorphous Ge₃₁Te₃₆Se₃₃", "family": "selector and phase-change alloys", "design": {"base": "Ge", "second": "Se", "second_percent": 33, "third": "Te", "third_percent": 36, "fourth": null, "fourth_percent": 0}, "nominal_atomic_percent": {"Ge": 31.0, "Se": 33.0, "Te": 36.0}, "method": "One cell of this glass, which learned potentials quenched from the melt and DFT then relaxed. One cell's values scatter about the glass's. The melts were cooled under a load, which was chosen to bring six trial glasses near their measured densities. So fast a quench leaves more disorder than a real glass has, and the composition may really crystallise or unmix. The cells were relaxed in r²SCAN+rVV10 at one k-point, without spin, first by VASP and then more tightly by our DFT code, which moved this cell's atoms by up to 0.86 Å. The density, the neighbours, the spectrum and HSE06's levels are our DFT code's, of the cells as it left them. The moduli, the formation energy and any dielectric constant are VASP's, of the cells as VASP had left them. A cell counts as relaxed if no force is over 0.15 eV/Å. A learned potential proposes how the ions follow a strain or a field, and directions in which it slides are pinned. That can leave one cell's modulus a fifth too high. The moduli are Voigt's averages, an upper bound. Neighbours are counted within 0.4 Å of the sum of their covalent radii but not across four-membered rings, and their means are over the atoms. The mean bond length averages each kind of bond's median. The formation energy is from the elements' crystals and molecules, whose runs had their own cutoff and k-meshes, with no correction. The electrons' responses are plain r²SCAN's. The spectrum is our DFT code's, of independent electrons on a 2×2×2 mesh, with the empty bands raised by HSE06's shift. Tauc's line is fitted where α is 100,000 to 400,000 per cm. The index is at 1550 nm, from that spectrum alone. The index leaves out the defects' absorption, below the Tauc gap or under 0.25 eV in r²SCAN. From that cut up to the foot of the range of Tauc's fit, or to 0.2 eV above the cut if that is higher, ε₂ is capped by a curve of Tauc's form, (1 − cut/E)², which is scaled to meet the spectrum there, so that ε₂ falls to zero with no step. That shape is a choice. The cut, and the share of ε₂ that the cap keeps, are the whole glass's. A nearly gapless cell's index can be a fifth from the others'. In plain r²SCAN this cell's gap is 0.43 eV at Γ, but 0.26 eV on the spectrum's mesh, so a gap at Γ overstates its band gap.", "check_against_measurements": {"summary": "Against measurements on chalcogenide films and glasses, this method's mean error, and its root-mean-square error in a change, were: density 3% low and 4% (32 cases, and 1 with no value); Young's modulus 14% low and 20% (32 cases); index 7% high and 11% (18 cases); dielectric constant κ 4% high and 24% (8 cases, and 2 with no value); Tauc gap 22% low and 29% (27 cases). Over amorphous materials of all sorts, they were 1% high and 2% for 50 bond lengths, and 1% high and 13% for 53 coordination numbers. Between like materials the Tauc gap did no better than predicting no change. There were too few cases to judge dielectric constant κ. No formation energy or thermal conductivity was compared. The check didn't have the cap on the spectrum, or our DFT code's relaxation, spectra and levels, so the errors with those are untested.", "properties": {"density": {"bar": "met", "least_change_taken_as_resolved": "10%"}, "Young's modulus": {"bar": "missed, with an error in a change of 20%, against a bar of 13% and 44% for predicting no change", "least_change_taken_as_resolved": "22%"}, "refractive index": {"bar": "missed, with an error in a change of 11%, against a bar of 3.5% and 22% for predicting no change", "least_change_taken_as_resolved": "13%"}, "mean bond length": {"bar": "missed, with an error in a change of 2.7% among films, against a bar of 2% and 22% for predicting no change", "least_change_taken_as_resolved": "4%"}, "mean coordination number": {"bar": "missed, with an error in a change of 13% (15% among films), against a bar of 10% and 69% for predicting no change", "least_change_taken_as_resolved": "17%"}}, "failed": {"Tauc gap, between like materials": "an error in a change of 29%, against a bar of 9% and 24% for predicting no change"}}, "atoms_in_the_cell": {"Ge": 31, "Se": 33, "Te": 36}, "density_g_per_cm3": 4.877, "youngs_modulus_gpa": null, "mean_coordination": 2.64, "mean_bond_length_angstrom": 2.523, "formation_energy_ev_per_atom": -0.071, "static_dielectric_constant": 19.259, "refractive_index": 3.341, "tauc_gap_ev": 0.812, "bulk_modulus_gpa": null, "shear_modulus_gpa": null, "electronic_dielectric_constant": 11.424, "hse06_gap_between_levels_at_gamma_ev": 0.642, "failures": [], "structure_from_the_learned_potential": {"cubic_cell_side_angstrom": 14.696, "positions_angstrom": {"Ge": [[8.216, 0.293, 1.032], [13.692, 0.879, 0.175], [1.121, 2.974, 13.983], [9.26, 12.632, 13.868], [4.807, 11.91, 4.386], [2.367, 5.577, 1.041], [7.485, 11.868, 9.761], [8.529, 9.075, 0.75], [13.729, 6.141, 1.331], [11.439, 6.324, 4.633], [6.566, 9.156, 3.096], [13.888, 3.961, 7.276], [2.047, 12.567, 2.35], [5.855, 2.971, 2.335], [10.17, 12.458, 7.063], [11.626, 9.294, 6.154], [8.862, 8.502, 11.913], [3.748, 3.408, 11.513], [2.369, 6.975, 11.031], [9.781, 5.127, 10.33], [3.047, 7.853, 8.756], [9.597, 0.992, 4.394], [4.084, 1.41, 10.117], [3.522, 0.711, 4.017], [13.182, 3.11, 3.758], [10.896, 8.163, 9.188], [1.338, 10.207, 10.766], [11.598, 7.058, 13.274], [6.569, 4.029, 8.939], [3.882, 12.492, 10.137], [13.918, 13.08, 0.437]], "Se": [[0.715, 5.972, 2.97], [8.887, 7.219, 13.953], [1.403, 14.347, 3.825], [6.256, 9.687, 0.771], [8.691, 8.091, 2.905], [4.792, 14.01, 5.525], [0.447, 8.237, 11.698], [8.949, 10.757, 8.265], [0.702, 2.011, 1.416], [11.975, 4.156, 5.789], [10.421, 14.326, 0.39], [11.86, 0.891, 3.609], [3.524, 10.666, 11.625], [7.99, 14.339, 3.267], [8.95, 3.699, 8.634], [11.964, 5.943, 9.904], [1.558, 12.963, 0.085], [9.461, 4.106, 12.427], [10.074, 10.838, 0.569], [4.48, 1.074, 1.859], [11.146, 9.111, 11.743], [7.063, 13.458, 14.296], [1.698, 9.819, 8.423], [4.346, 12.211, 2.081], [7.009, 11.046, 4.466], [3.492, 2.821, 13.783], [4.495, 14.262, 11.563], [5.479, 11.892, 8.49], [8.241, 6.977, 10.201], [5.781, 1.798, 8.482], [12.672, 9.701, 8.246], [7.681, 2.615, 0.776], [10.659, 11.218, 5.093]], "Te": [[7.087, 10.39, 11.948], [2.343, 6.244, 6.846], [3.276, 9.956, 5.235], [1.593, 4.506, 10.539], [3.056, 3.077, 5.029], [0.008, 5.329, 13.711], [8.298, 14.224, 10.375], [10.453, 12.951, 11.511], [13.306, 8.157, 4.565], [12.887, 8.446, 0.519], [1.75, 1.106, 9.081], [13.08, 12.112, 2.66], [0.454, 2.096, 5.821], [12.96, 11.575, 13.233], [5.88, 4.852, 11.346], [14.569, 1.254, 12.429], [5.214, 5.45, 1.797], [8.955, 3.519, 4.549], [14.591, 12.344, 11.076], [4.154, 7.203, 12.972], [6.327, 2.871, 4.955], [12.387, 0.841, 6.992], [1.902, 13.073, 8.502], [11.793, 2.848, 12.336], [14.462, 6.407, 7.892], [9.823, 7.419, 6.506], [12.495, 13.015, 8.176], [5.574, 8.17, 8.367], [2.651, 8.158, 0.345], [0.667, 10.621, 3.354], [4.568, 7.717, 3.974], [8.778, 14.63, 6.708], [12.803, 2.523, 9.176], [11.566, 2.508, 0.396], [5.877, 5.774, 6.997], [11.442, 5.019, 2.156]]}}, "structure_relaxed_by_dft": {"cubic_cell_side_angstrom": 14.764, "positions_angstrom": {"Ge": [[8.255, 0.287, 1.545], [13.7, 0.579, 14.526], [0.989, 2.938, 13.853], [9.492, 12.814, 14.34], [4.843, 11.967, 4.402], [2.19, 5.514, 1.066], [7.608, 12.089, 10.005], [8.554, 9.148, 0.744], [13.577, 6.039, 1.239], [11.262, 6.444, 4.4], [6.542, 9.202, 3.089], [13.987, 4.103, 7.01], [2.079, 12.557, 2.335], [5.917, 3.039, 2.475], [10.276, 12.636, 7.377], [11.568, 9.404, 6.123], [8.878, 8.618, 11.942], [3.658, 3.393, 11.508], [2.405, 6.971, 11.138], [9.869, 5.252, 10.503], [3.152, 7.788, 8.864], [9.506, 1.119, 4.803], [4.081, 1.396, 10.103], [3.488, 0.676, 3.916], [12.993, 3.152, 3.533], [11.033, 8.148, 9.102], [1.411, 10.169, 10.709], [11.662, 7.16, 13.122], [6.657, 4.086, 9.122], [3.96, 12.53, 10.077], [14.097, 12.949, 0.288]], "Se": [[0.421, 5.909, 2.94], [8.948, 7.331, 13.971], [1.362, 14.437, 3.621], [6.305, 9.813, 0.759], [8.657, 8.108, 2.875], [4.648, 14.04, 5.566], [0.522, 8.287, 11.807], [9.141, 10.917, 8.632], [0.399, 1.903, 1.136], [12.021, 4.371, 5.562], [10.527, 14.163, 1.322], [11.653, 0.962, 3.824], [3.656, 10.598, 11.449], [7.829, 14.548, 3.787], [9.035, 3.715, 8.911], [12.054, 6.022, 9.914], [1.675, 12.809, 0.02], [9.826, 4.292, 12.645], [10.269, 10.739, 0.519], [4.682, 1.057, 1.881], [11.138, 9.24, 11.557], [7.259, 13.531, 14.759], [1.696, 9.671, 8.382], [4.401, 12.294, 2.103], [7.044, 11.087, 4.46], [3.373, 2.847, 13.795], [4.341, 14.306, 11.586], [5.723, 12.193, 8.542], [8.261, 7.024, 10.286], [5.916, 1.847, 8.621], [12.759, 9.595, 8.17], [7.923, 2.624, 1.16], [10.727, 11.512, 5.316]], "Te": [[7.161, 10.538, 12.114], [2.77, 5.93, 7.07], [3.355, 9.984, 5.251], [1.519, 4.542, 10.567], [2.862, 3.13, 4.56], [14.66, 5.318, 13.71], [8.328, 14.42, 10.82], [10.541, 13.222, 11.929], [13.022, 8.372, 4.263], [13.089, 8.406, 0.288], [2.065, 0.982, 8.541], [13.3, 12.221, 2.602], [0.361, 2.147, 5.627], [13.112, 11.479, 13.169], [5.805, 4.84, 11.473], [14.687, 1.221, 12.159], [5.105, 5.427, 1.804], [8.832, 3.628, 5.025], [0.029, 12.325, 11.06], [4.129, 7.23, 13.121], [6.175, 3.029, 5.113], [12.559, 0.765, 7.017], [1.973, 12.965, 8.426], [12.139, 3.039, 12.119], [0.023, 6.487, 7.524], [9.864, 7.421, 6.604], [12.548, 13.246, 8.561], [5.652, 8.334, 8.492], [2.564, 8.101, 0.413], [0.797, 10.632, 3.486], [4.632, 7.679, 3.981], [8.926, 0.1, 7.166], [12.679, 2.841, 8.901], [11.305, 1.653, 14.41], [5.996, 5.914, 7.189], [11.259, 4.991, 1.997]]}}, "structure_as_vasp_had_left_it": {"cubic_cell_side_angstrom": 14.753, "positions_angstrom": {"Ge": [[8.23, 0.212, 1.347], [13.719, 0.796, 0.072], [1.078, 2.961, 13.905], [9.392, 12.671, 14.196], [4.846, 11.944, 4.403], [2.315, 5.361, 1.137], [7.617, 12.072, 9.933], [8.486, 9.032, 0.707], [13.704, 5.979, 1.244], [11.217, 6.447, 4.448], [6.517, 9.177, 3.086], [13.979, 4.196, 7.148], [2.022, 12.582, 2.404], [5.862, 2.964, 2.433], [10.275, 12.664, 7.229], [11.567, 9.441, 6.13], [8.901, 8.558, 11.936], [3.724, 3.405, 11.464], [2.442, 6.988, 11.129], [9.853, 5.225, 10.303], [3.158, 7.822, 8.85], [9.563, 1.07, 4.608], [4.132, 1.39, 10.082], [3.473, 0.661, 4.016], [13.142, 3.14, 3.721], [10.972, 8.241, 9.155], [1.392, 10.186, 10.736], [11.595, 7.003, 13.198], [6.624, 4.087, 8.942], [3.972, 12.505, 10.072], [14.011, 13.065, 0.4]], "Se": [[0.529, 5.897, 2.979], [8.806, 7.204, 13.921], [1.337, 14.41, 3.795], [6.25, 9.757, 0.753], [8.595, 8.01, 2.851], [4.717, 14.013, 5.579], [0.554, 8.281, 11.839], [9.268, 10.968, 8.639], [0.617, 2.039, 1.299], [12.023, 4.341, 5.716], [10.47, 14.106, 1.028], [11.769, 0.916, 3.757], [3.644, 10.596, 11.469], [7.874, 14.48, 3.616], [9.005, 3.866, 8.556], [12.032, 6.034, 9.833], [1.604, 12.985, 0.109], [9.486, 4.065, 12.336], [10.191, 10.646, 0.487], [4.565, 1.011, 1.919], [11.187, 9.145, 11.767], [7.17, 13.406, 14.624], [1.665, 9.685, 8.402], [4.339, 12.26, 2.113], [7.048, 11.065, 4.44], [3.463, 2.838, 13.752], [4.445, 14.283, 11.555], [5.705, 12.108, 8.5], [8.284, 7.048, 10.193], [5.901, 1.813, 8.52], [12.72, 9.764, 8.181], [7.767, 2.544, 0.972], [10.668, 11.479, 5.206]], "Te": [[7.181, 10.494, 12.045], [2.692, 6.007, 7.039], [3.322, 10.004, 5.294], [1.555, 4.549, 10.57], [2.977, 3.054, 4.862], [14.689, 5.293, 13.659], [8.316, 14.415, 10.742], [10.516, 13.192, 11.848], [13.036, 8.361, 4.318], [12.992, 8.311, 0.332], [1.936, 0.97, 8.81], [13.19, 12.184, 2.656], [0.317, 2.155, 5.82], [13.096, 11.608, 13.215], [5.855, 4.888, 11.326], [14.631, 1.155, 12.39], [5.094, 5.394, 1.828], [8.927, 3.595, 4.717], [14.722, 12.334, 11.007], [4.201, 7.224, 13.08], [6.278, 2.991, 5.06], [12.396, 1.088, 7.132], [1.985, 12.962, 8.419], [11.792, 2.785, 12.197], [14.731, 6.603, 7.637], [9.804, 7.516, 6.544], [12.619, 13.332, 8.25], [5.653, 8.324, 8.388], [2.653, 7.951, 0.452], [0.708, 10.622, 3.462], [4.562, 7.737, 4.029], [8.856, 0.074, 6.981], [13.121, 2.811, 9.225], [11.441, 2.323, 0.165], [5.922, 5.913, 7.029], [11.4, 4.807, 1.956]]}}, "notes_on_the_results": {"why_null": "Values of youngs_modulus_gpa, bulk_modulus_gpa and shear_modulus_gpa that aren't known to be sound are left out."}, "run_times": ["melt and quench on a learned NEP in LAMMPS, and an anneal on PET-MAD-S 1.6, 6 runs (100 atoms): 852 to 1,208 s each on 4 vCPUs (AMD EPYC).", "r²SCAN+rVV10 relaxation in our DFT code, 6 runs (100 atoms): 110 to 309 s each on 8 vCPUs (AMD EPYC).", "r²SCAN optical spectrum and HSE06 levels in our DFT code, 6 runs (100 atoms): 127 to 178 s each on 16 vCPUs (AMD EPYC)."]}